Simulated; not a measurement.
{"formula": "Mn(N2H4)(SO4)", "space_group": "Pccn", "property": "effective masses", "method": {"name": "r²SCAN without spin–orbit coupling or phonons, as the bare bands' conductivity masses, averaged over each edge's carriers at 300 K", "program": "The DFT code and BoltzTraP2 26.3.1"}, "notes": ["A carrier's mass is the harmonic mean over directions.", "The distance to the next band is the least at one k-point, among the states within 0.1 eV of the edge.", "The moments are held in their order, which a real crystal may have lost at 300 K. Another order, even of nearly the same energy, can halve or double a heavy mass.", "Coordinates of k are in the reciprocal axes of the conventional cell.", "The remaining notes are on the crystal's structure and ground state.", "r²SCAN can choose the wrong magnetic order, or give one to a crystal that really has none."], "caution": "Some of these results are doubtful; see the notes after them.", "structure": {"cell": {"a": 6.387, "b": 7.873, "c": 9.046}, "sites": [["Mn", "4a", 0, 0, 0], ["N", "8e", 0.2328, 0.6582, 0.0784], ["H", "8e", 0.1062, 0.6394, 0.0118], ["H", "8e", 0.1865, 0.6254, 0.1823], ["S", "4c", 0.25, 0.25, 0.2405], ["O", "8e", 0.0636, 0.2183, 0.1462], ["O", "8e", 0.2127, 0.0984, 0.8334]], "relaxed_in": "r²SCAN", "starting_structure": "a measured one from the Crystallography Open Database"}, "values": {"electron_mass_mₑ": 32, "electron_masses_by_direction_mₑ": {"along a": 24, "along c": 37, "along b": 40}, "electron_density_of_states_mass_mₑ": 10, "effective_density_of_conduction_states_at_300_K_per_cm3": 8e+20, "conduction_bottom_at": "Γ", "distance_to_the_next_conduction_band_of_its_spin_eV": 0.0, "hole_mass_mₑ": 9.3, "hole_masses_by_direction_mₑ": {"along b": 7.4, "along a": 7.9, "along c": 17}, "hole_density_of_states_mass_mₑ": 6.0, "effective_density_of_valence_states_at_300_K_per_cm3": 3.7e+20, "valence_top_at": "zone-boundary point k = (0, 0.5, 0)", "distance_to_the_next_valence_band_of_its_spin_eV": 0.0}, "ground_state": {"method": "r²SCAN", "program": "dft", "energy_above_hull_meV_per_atom": 117, "magnetic_order": "antiferromagnetic"}, "notes_on_the_results": {"notes": ["The remaining notes are on the crystal's structure and ground state.", "Without a U, the gap in r²SCAN of a compound with moments on an open d shell can be several times too narrow."], "on_the_method": {"known_error": "We have no test on magnets or on bands as narrow as its electrons' and holes', whose masses depend strongly on the functional, and whose real carriers often hop as small polarons."}}, "run_times": {"this_property": ["r²SCAN single point with band energies, 5 runs (48 atoms, 80 k-points, spin-polarised): from 32 s (bands at 12 k-points) to 1.9 min (bands at 320 k-points) on 16 vCPUs (AMD EPYC), summing to 6.3 min.", "BoltzTraP2, band interpolation and Boltzmann transport (48 atoms, 16 bands, 179 irreducible k-points): 7 s on 4 vCPUs (AMD EPYC).", "Together these used 1.7 vCPU-hours."]}}